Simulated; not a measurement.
{"formula": "Rb3Pr2BiS6", "space_group": "C2/m", "property": "electric field gradients and quadrupole couplings", "method": {"name": "r²SCAN+rVV10", "program": "our DFT code", "known_error": "In our tests on 74 crystals, 83 quadrupole couplings of various elements lay typically 10% from the measured ones, and within 25% four times in five, though small ones can be far off."}, "notes": ["The gradients are for atoms at rest. Vzz is the tensor's principal value of largest size. A coupling is the size of eQVzz/h, for the isotope's tabulated quadrupole moment Q (Stone, IAEA, INDC(NDS)-0833, 2021, and for Bi arXiv:2503.19488). A site's number counts its element's sites in the structure's order. The gradients are calculated with harder PAW data than usual, which can change the gradients at elements other than Bi by about a tenth.", "Spin–orbit coupling is left out, which can move the gradients at and beside Bi. In our tests it moved some heavy elements' by next to nothing, and Bi's in Bi₂Se₃ by over half.", "Any hyperfine field from the 4f moments of Pr is left out.", "The remaining notes are on the crystal's structure and ground state.", "Pr is calculated as trivalent, with its 4f electrons held in the core, so their moment and levels are left out. Its PAW file is pslibrary's, regenerated with an added f projector that was set by agreement with VASP.", "The gap in r²SCAN+rVV10 is usually too narrow, but the 4f levels that are left out, above all Pr's and Tb's, can really lie inside a wide gap, and make the real one narrower still.", "With spin–orbit coupling a gap in r²SCAN+rVV10 is usually too narrow, so it needn't be nearer the real one than the gap without.", "The ground state's values with spin–orbit coupling are our DFT code's without it, plus the changes that VASP finds in r²SCAN, since our DFT code can't add it with our PAW files that hold 4f electrons in the core."], "caution": "The crystal's structure or ground state is in some doubt; see the notes after the results.", "values": {"sites": {"Rb1": {"Vzz_1e21_V_per_m2": -5.3, "asymmetry": 0.12, "isotope": "87Rb", "quadrupole_coupling_size_MHz": 17.1, "highest_NQR_line_MHz": 8.58}, "Rb2": {"Vzz_1e21_V_per_m2": -5.24, "asymmetry": 0.05, "isotope": "87Rb", "quadrupole_coupling_size_MHz": 16.9, "highest_NQR_line_MHz": 8.46}, "Pr": {"Vzz_1e21_V_per_m2": null}, "Bi": {"Vzz_1e21_V_per_m2": -4.57, "asymmetry": 0.0, "Vzz_axis": "at 57° to its shortest bond (to S)", "isotope": "209Bi", "quadrupole_coupling_size_MHz": 46.6, "highest_NQR_line_MHz": 7.76}, "S1": {"Vzz_1e21_V_per_m2": 5.96, "asymmetry": 0.03, "isotope": "33S", "quadrupole_coupling_size_MHz": 10.0, "highest_NQR_line_MHz": 5.0}, "S2": {"Vzz_1e21_V_per_m2": 5.97, "asymmetry": 0.03, "isotope": "33S", "quadrupole_coupling_size_MHz": 10.0, "highest_NQR_line_MHz": 5.01}}}, "structure": {"cell": {"a": 7.275, "b": 12.602, "c": 8.006, "beta": 107.63}, "sites": [["Rb", "2a", 0, 0, 0], ["Rb", "4g", 0, 0.3341, 0], ["Pr", "4h", 0, 0.1667, 0.5], ["Bi", "2d", 0, 0.5, 0.5], ["S", "4i", 0.2364, 0, 0.7018], ["S", "8j", 0.2328, 0.3346, 0.702]], "relaxed_in": "r²SCAN+rVV10", "starting_structure": "a calculated one from the Alexandria database"}, "ground_state": {"method": "r²SCAN+rVV10", "program": "our DFT code", "energy_above_hull_meV_per_atom": 0, "magnetic_order_without_4f_moments": "none"}, "notes_on_the_results": {"notes": ["In 10²¹ V/m², Vzz comes out as +5.06 (asymmetry 0.00) at Pr. That isn't given as a value, since the 4f electrons are frozen as a round shell, which leaves out their own gradient.", "By Löwdin's projections, Bi's p orbital along the axis of Vzz holds 0.73 electrons, and the two across it 0.69 each on average. These counts move charge from anions to cations, so they compare only between sites with like neighbours, and to about 0.03 electron. In our tests an imbalance of under 0.2 electron followed the gradient poorly.", "The remaining notes are on the crystal's structure and ground state.", "The ground state's band edges weren't searched for again with spin–orbit coupling, so its gap with that may be too wide."]}, "run_times": {"this_property": ["Our DFT code, r²SCAN+rVV10 single point with electric field gradients (12 atoms, 108 k-points, 800 eV cutoff): 31 s on 16 vCPUs (Intel Xeon).", "Our DFT code, r²SCAN+rVV10 single point (12 atoms, 108 k-points): 22 s on 16 vCPUs (Intel Xeon).", "Together these used 14 vCPU-minutes."]}}